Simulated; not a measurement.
{"stack_from_the_bottom_up": "NiSi(010) | one sheet of h-BN | NiSi(010)", "subject": "The electrical resistance and the adhesion of a thin crystalline layer between two conductors, as at the floor of a via in a chip's wiring.", "series": ["Conductors on both sides of one sheet of h-BN (what changes is the conductor, and with it the match of the lattices)", "Liners between two crystals of NiSi(010) (what changes is the liner, which is one sheet, a film of about 1 nm, or a few such films)"], "method": {"structure": "Plane-wave PAW r²SCAN+rVV10 in our DFT code, at 0 K, with a smooth cutoff centred on 510 eV and no spin–orbit coupling. The slab has 204 atoms and 86 Å², with vacuum beyond it and a dipole correction. Its crystals share one plane lattice, at which each bulk was relaxed along the normal. Each lead's outer planes keep that bulk's spacing, and the upper ones move as one block. The rest was relaxed with 10 k-points in the plane and 0.2 eV of Gaussian smearing, without spin.", "search": "The learned potentials PET-MAD-XS and PET-MAD proposed forms, in 1,080 relaxations and short anneals. Those varied each crystal's translation and twin, and the number of each lead's atoms at its face (by whole formula units), which come from or go to its bulk. The first, independent searches ended 0.00 and 0.01 J/m² over PET-MAD's lowest, and others went on from their forms, so a lower one may well exist. r²SCAN+rVV10 relaxed 7 forms, and the lowest that kept both leads' crystals whole is given. The faces, their terminations and orientation, and the repeat were chosen, and not searched. The interfaces were kept sharp, so mixing and reaction weren't tried.", "resistance": "Landauer transmission at zero bias between two semi-infinite perfect crystals, from plane-wave PAW DFT in our DFT code, in r²SCAN, PBEsol and LAK (the meta-GGA of Lebeda, Aschebrock and Kümmel), all on one structure. The junction's potential comes from a slab of 348 atoms, with about 15 Å or more of each crystal, k-points that span 38 Å or more, a Gaussian smearing of 0.1 eV and no search for lower electronic states. Each crystal's potential comes from a bulk run of its own. The plane waves fade out smoothly around 510 eV in r²SCAN, 480 eV in PBEsol and 570 eV in LAK. The conductance per area, G, is averaged over the electrons' energies at 300 K, with the atoms at rest, and is summed over 56 inequivalent k-points in r²SCAN, on a fixed mesh of 18×6. With G₁ and G₂ the perfect crystals' ballistic conductances, the specific resistance is 1/G − (1/G₁ + 1/G₂)/2, a formula that takes the arriving electrons' directions to be randomised. 1 fΩ m² is 10⁻¹⁵ Ω m².", "adhesion": "The work of adhesion parts two materials. A bare lead is left with a perfect, pure face, for which any atoms come from or go to its bulk, and a film stays on its other side. The stack has the same layers from both ends, so only its upper side was parted. Each half keeps the stack's plane lattice, and was shaken and relaxed by r²SCAN+rVV10, with no search for reconstructions. The energies are single points with 20 k-points and 0.15 eV of smearing, extrapolated to none, each with a search for lower electronic states, which tries other magnetic orders in r²SCAN+rVV10 only. rev-vdW-DF2 and vdW-DF-cx use r²SCAN+rVV10's structures, scaled evenly to their own mean volume of the two leads."}, "checks_and_errors": {"resistance": "This method missed its lab check. On sharp joins of 27 pairs of elemental metals, the main method differed from the resistances measured in cold, mostly sputtered multilayers by a factor of 1.8 on average, with 16 too high, and several off by over threefold. A magnet counted by a quarter of the sum of its two spins' resistances. Without the 4 pairs that mix most in those samples the mean factor was 1.6. Where two pairs' measurements differ by over 75%, it ordered them rightly 83% of the time. Through a layer of h-BN it was many orders of magnitude under the one measurement, whose transferred sheet may not have been in clean contact. We found no usable measurement for a conducting liner, a residue or a compound's join. As a second code, SIESTA with TBtrans repeated 88 of our smaller junctions in PBEsol, on the same structures and by the same formula. Of those, 53 had a liner or residue, and 81 were drawn at random. It gave no result on 2 more. It hadn't finished 2 more. Our DFT code's whole resistance differed from SIESTA's by a median 1.9%, and by at most 17%.", "adhesion": "Works of adhesion missed our lab check, on 12 similar pairs, nearly all with Cu. Clean cells at 0 K differed from the measurements, most of which were made hot, by 99% of their size on average (10 too high).", "our_tests_of_these_stacks": "In 12 stacks, longer leads with refined k-points moved the resistance by under 4%, but by 9% through graphene. In eight, denser k-points moved the work by under 1%. Relaxing 4 Å more of each lead moved the work by up to 3%, and the resistance by up to 4% in six joins and by 5, 9 and 21% through three crystalline films. In 11 such stacks drawn at random, a search of twice the effort from another seed found a form over 0.01 J/m² lower once, by 0.08 J/m². The match matters more: Mo(001) | TiN(001) | Mo(001) had about three times the resistance and twice the adhesion with Mo[100] along TiN[110], atom for atom, as with their cube axes aligned, at 8:9 cells. ", "limits": "The film has no vacancies or grain boundaries, and its atoms are at rest, so it lacks a real film's own resistivity, and its resistance needn't rise with its thickness. A real liner is often amorphous, off its formula or oxidised. A small repeat has no widely spaced misfit dislocations, and fixes the crystals' orientation and strain."}, "layers_in_r²SCAN+rVV10": {"lower NiSi": {"crystal": "MnP type", "axes_of_its_indices_A": [5.1, 3.3, 5.6], "surface_cells": 3, "principal_strains_in_the_plane_percent": [2.0, -1.0], "strain_along_the_normal_percent": -0.5}, "h-BN": {"crystal": "h-BN", "surface_cells": 16, "principal_strains_in_the_plane_percent": [1.0, -1.9], "height_from_its_lowest_atom_to_its_highest_A": 1.51, "mean_and_largest_distance_of_an_atom_from_its_crystal's_site_A": [0.35, 0.76], "least_angle_between_its_closest_rows_(zigzag_in_the_sheet)_and_those_of_the_crystal_below_deg": 10}, "upper NiSi": {"crystal": "MnP type", "axes_of_its_indices_A": [5.1, 3.3, 5.6], "surface_cells": 3, "principal_strains_in_the_plane_percent": [2.0, -1.0], "strain_along_the_normal_percent": -0.5, "least_angle_between_its_closest_rows_(zigzag_in_the_sheet)_and_those_of_the_crystal_below_deg": 10}, "atoms_added_to_the_lower_and_the_upper_lead's_perfect_face": [2, 2]}, "resistance": {"by_method": {"r²SCAN": {"specific_resistance_fOhm_m2": 31.6, "conductance_per_fOhm_m2": 0.03004, "perfect_crystal's_ballistic_conductance_per_fOhm_m2": 0.584, "percent_of_channels_reflected": 94.9, "change_in_the_resistance_on_every_other_k_point_percent": 2.8}, "PBEsol": {"specific_resistance_fOhm_m2": 24.5, "conductance_per_fOhm_m2": 0.03819, "perfect_crystal's_ballistic_conductance_per_fOhm_m2": 0.59, "percent_of_channels_reflected": 93.5, "change_in_the_resistance_on_every_other_k_point_percent": 4.7}, "LAK": {"specific_resistance_fOhm_m2": 37.2, "conductance_per_fOhm_m2": 0.02569, "perfect_crystal's_ballistic_conductance_per_fOhm_m2": 0.58, "percent_of_channels_reflected": 95.6, "change_in_the_resistance_on_every_other_k_point_percent": 3.4}}, "range_across_methods_as_percent_of_their_mean": 40.9, "what_it_adds_to_a_via_of_10_by_10_nm_in_r²SCAN_ohm": 316}, "adhesion": {"h-BN | upper NiSi": {"work_of_adhesion_J_m2": {"r²SCAN+rVV10": 0.55, "rev-vdW-DF2": 0.4, "vdW-DF-cx": 0.51}, "work_functions_of_the_parted_faces_in_r²SCAN+rVV10_eV": {"lower half": 3.9, "upper half": 4.89}}}, "other_low_forms": [{"r²SCAN+rVV10_energy_over_the_given_form_J_m2": 0.026, "r²SCAN_specific_resistance_fOhm_m2": 50.5}], "with_copper_for_comparison": {"Cu(111) | one sheet of h-BN | Cu(111)": {"specific_resistance_fOhm_m2": {"r²SCAN": 11.7, "PBEsol": 9.24, "LAK": 14.3}, "work_of_adhesion_J_m2": {"r²SCAN+rVV10": 0.59, "rev-vdW-DF2": 0.46, "vdW-DF-cx": 0.57}}}, "bonds_and_charges_in_r²SCAN+rVV10": {"lower NiSi | h-BN": {"about": "The lower NiSi's first layer here also takes in atoms from beneath its outermost ones, and the spacing counts from the mean height of them all.", "their_ranges_of_heights_A": [1.03, 1.51], "pairs_of_the_two_materials": {"Si-B": {"shortest_A": 3.08}, "Si-N": {"shortest_A": 2.95}, "Ni-B": {"shortest_A": 2.62}, "Ni-N": {"shortest_A": 2.15, "within_2.41_A": {"per_nm2": 1.2, "mean_A": 2.15}}}, "atoms_at_the_interface": {"lower NiSi": {"Si": {"atoms": 7, "mean_bader_charge_e": 0.28}, "Ni": {"atoms": 7, "mean_bader_charge_e": -0.36}}, "h-BN": {"B": {"atoms": 16, "mean_bader_charge_e": 2.31}, "N": {"atoms": 16, "mean_bader_charge_e": -2.31}}}}, "h-BN | upper NiSi": {"about": "The upper NiSi's first layer here also takes in atoms from beneath its outermost ones, and the spacing counts from the mean height of them all.", "their_ranges_of_heights_A": [1.51, 1.03], "pairs_of_the_two_materials": {"B-Si": {"shortest_A": 3.17}, "B-Ni": {"shortest_A": 2.71}, "N-Si": {"shortest_A": 2.95}, "N-Ni": {"shortest_A": 2.15, "within_2.41_A": {"per_nm2": 1.2, "mean_A": 2.15}}}, "atoms_at_the_interface": {"h-BN": {"B": {"atoms": 16, "mean_bader_charge_e": 2.31}, "N": {"atoms": 16, "mean_bader_charge_e": -2.31}}, "upper NiSi": {"Si": {"atoms": 7, "mean_bader_charge_e": 0.28}, "Ni": {"atoms": 7, "mean_bader_charge_e": -0.36}}}}, "the leads' deeper relaxed planes": {"lower NiSi": {"Si": {"atoms": 18, "mean_bader_charge_e": 0.55}, "Ni": {"atoms": 18, "mean_bader_charge_e": -0.52}}, "upper NiSi": {"Si": {"atoms": 18, "mean_bader_charge_e": 0.55}, "Ni": {"atoms": 18, "mean_bader_charge_e": -0.52}}}, "net_bader_charge_e_per_nm2": {"lower NiSi": 0.1, "h-BN": -0.1, "upper NiSi": 0.1}}, "notes": ["The h-BN is buckled or distorted, with its atoms 0.3 Å from its crystal's sites on average, and up to 0.8 Å."], "structure": {"about": "The relaxed slab. Its first 36 atoms and its next 36 are perfect crystal, which the lower and the upper lead continue.", "cell_A": [[5.0502, 0.0, 0.0], [0.0, 16.9872, 0.0], [0.0, 0.0, 41.0]], "atoms_A": [["Si", 0.945, 1.301, 9.823], ["Si", 0.945, 6.963, 9.823], ["Si", 0.945, 12.626, 9.823], ["Si", 3.47, 16.378, 9.823], ["Si", 3.47, 5.054, 9.823], ["Si", 3.47, 10.716, 9.823], ["Ni", 0.077, 14.84, 9.823], ["Ni", 0.077, 3.515, 9.823], ["Ni", 0.077, 9.177, 9.823], ["Ni", 2.602, 14.164, 9.823], ["Ni", 2.602, 2.84, 9.823], ["Ni", 2.602, 8.502, 9.823], ["Si", 1.657, 15.457, 8.162], ["Si", 1.657, 4.132, 8.162], ["Si", 1.657, 9.794, 8.162], ["Si", 4.182, 13.547, 8.162], ["Si", 4.182, 2.222, 8.162], ["Si", 4.182, 7.885, 8.162], ["Ni", 2.525, 0.684, 8.162], ["Ni", 2.525, 6.346, 8.162], ["Ni", 2.525, 12.008, 8.162], ["Ni", 0.0, 0.008, 8.162], ["Ni", 0.0, 5.671, 8.162], ["Ni", 0.0, 11.333, 8.162], ["Si", 0.945, 1.301, 6.5], ["Si", 0.945, 6.963, 6.5], ["Si", 0.945, 12.626, 6.5], ["Si", 3.47, 16.378, 6.5], ["Si", 3.47, 5.054, 6.5], ["Si", 3.47, 10.716, 6.5], ["Ni", 0.077, 14.84, 6.5], ["Ni", 0.077, 3.515, 6.5], ["Ni", 0.077, 9.177, 6.5], ["Ni", 2.602, 14.164, 6.5], ["Ni", 2.602, 2.84, 6.5], ["Ni", 2.602, 8.502, 6.5], ["Ni", 1.102, 15.867, 29.807], ["Ni", 1.102, 4.542, 29.807], ["Ni", 1.102, 10.205, 29.807], ["Ni", 3.627, 16.542, 29.807], ["Ni", 3.627, 5.217, 29.807], ["Ni", 3.627, 10.88, 29.807], ["Si", 0.234, 12.419, 29.807], ["Si", 0.234, 1.094, 29.807], ["Si", 0.234, 6.756, 29.807], ["Si", 2.759, 14.328, 29.807], ["Si", 2.759, 3.003, 29.807], ["Si", 2.759, 8.666, 29.807], ["Ni", 3.704, 13.036, 31.469], ["Ni", 3.704, 1.711, 31.469], ["Ni", 3.704, 7.373, 31.469], ["Ni", 1.179, 13.711, 31.469], ["Ni", 1.179, 2.386, 31.469], ["Ni", 1.179, 8.049, 31.469], ["Si", 4.572, 15.25, 31.469], ["Si", 4.572, 3.925, 31.469], ["Si", 4.572, 9.587, 31.469], ["Si", 2.047, 0.172, 31.469], ["Si", 2.047, 5.835, 31.469], ["Si", 2.047, 11.497, 31.469], ["Ni", 1.102, 15.867, 33.13], ["Ni", 1.102, 4.542, 33.13], ["Ni", 1.102, 10.205, 33.13], ["Ni", 3.627, 16.542, 33.13], ["Ni", 3.627, 5.217, 33.13], ["Ni", 3.627, 10.88, 33.13], ["Si", 0.234, 12.419, 33.13], ["Si", 0.234, 1.094, 33.13], ["Si", 0.234, 6.756, 33.13], ["Si", 2.759, 14.328, 33.13], ["Si", 2.759, 3.003, 33.13], ["Si", 2.759, 8.666, 33.13], ["Si", 1.297, 0.323, 16.498], ["Si", 0.883, 7.096, 16.449], ["Si", 1.279, 13.257, 16.313], ["Si", 3.827, 0.253, 16.479], ["Si", 3.717, 4.244, 16.485], ["Si", 3.481, 10.63, 16.375], ["Ni", 0.044, 15.207, 16.269], ["Ni", 0.038, 2.315, 16.695], ["Ni", 0.096, 9.184, 16.1], ["Ni", 2.548, 15.269, 16.738], ["Ni", 2.585, 2.297, 16.295], ["Ni", 2.657, 8.445, 16.325], ["Si", 1.692, 15.485, 14.666], ["Si", 1.32, 3.848, 15.269], ["Si", 1.672, 9.913, 14.791], ["Si", 4.004, 13.806, 14.908], ["Si", 4.195, 2.108, 14.66], ["Si", 4.114, 7.75, 14.722], ["Ni", 2.511, 0.628, 14.43], ["Ni", 2.493, 6.068, 15.061], ["Ni", 2.554, 12.042, 14.761], ["Ni", -0.002, -0.014, 14.435], ["Ni", 4.993, 5.61, 14.886], ["Ni", 0.052, 11.596, 15.054], ["Si", 0.939, 1.429, 13.012], ["Si", 1.02, 6.861, 13.251], ["Si", 0.896, 12.599, 13.19], ["Si", 3.455, 16.254, 12.978], ["Si", 3.428, 5.088, 13.193], ["Si", 3.576, 10.752, 13.199], ["Ni", 0.083, 14.783, 13.088], ["Ni", 0.078, 3.577, 13.18], ["Ni", 0.092, 9.117, 13.158], ["Ni", 2.601, 14.105, 13.084], ["Ni", 2.596, 2.919, 13.201], ["Ni", 2.594, 8.531, 13.147], ["Si", 1.63, 15.438, 11.449], ["Si", 1.661, 4.148, 11.512], ["Si", 1.665, 9.793, 11.496], ["Si", 4.194, 13.498, 11.455], ["Si", 4.135, 2.294, 11.501], ["Si", 4.193, 7.87, 11.496], ["Ni", 2.523, 0.692, 11.453], ["Ni", 2.515, 6.356, 11.479], ["Ni", 2.517, 11.986, 11.508], ["Ni", 0.0, 0.026, 11.464], ["Ni", 5.041, 5.673, 11.506], ["Ni", 0.003, 11.311, 11.476], ["B", 5.013, 13.574, 19.225], ["B", 2.47, 13.573, 19.164], ["B", 3.742, 11.411, 19.348], ["B", 1.216, 11.425, 19.417], ["B", 2.482, 9.342, 19.897], ["B", 5.006, 9.339, 19.891], ["B", 1.214, 7.254, 20.365], ["B", 3.754, 7.252, 20.374], ["B", 5.016, 5.095, 20.32], ["B", 2.478, 5.083, 20.405], ["B", 3.745, 2.966, 20.017], ["B", 1.225, 2.977, 19.976], ["B", 2.484, 0.838, 19.798], ["B", 5.006, 0.838, 19.785], ["B", 1.215, 15.698, 19.519], ["B", 3.747, 15.703, 19.5], ["N", 3.744, 12.848, 19.064], ["N", 1.214, 12.852, 19.233], ["N", 2.479, 10.732, 19.539], ["N", 5.004, 10.731, 19.534], ["N", 1.22, 8.655, 20.081], ["N", 3.744, 8.652, 20.071], ["N", 5.012, 6.533, 20.397], ["N", 2.483, 6.538, 20.572], ["N", 3.748, 4.382, 20.315], ["N", 1.224, 4.4, 20.186], ["N", 2.484, 2.27, 19.911], ["N", 5.01, 2.277, 19.86], ["N", 1.22, 0.126, 19.765], ["N", 3.745, 0.131, 19.725], ["N", 5.004, 14.987, 19.446], ["N", 2.481, 15.007, 19.314], ["Ni", 3.602, 12.849, 16.92], ["Si", 3.752, 6.491, 17.131], ["Si", 4.936, 2.075, 23.129], ["Si", 0.296, 12.283, 23.18], ["Si", 4.948, 6.129, 23.314], ["Si", 2.404, 2.145, 23.15], ["Si", 2.513, 15.139, 23.145], ["Si", 2.75, 8.747, 23.256], ["Ni", 1.142, 4.183, 23.358], ["Ni", 1.141, 0.081, 22.937], ["Ni", 1.084, 10.195, 23.53], ["Ni", 3.688, 4.114, 22.877], ["Ni", 3.644, 0.099, 23.333], ["Ni", 3.572, 10.935, 23.298], ["Si", 4.538, 3.901, 24.958], ["Si", 4.909, 15.535, 24.362], ["Si", 4.555, 9.472, 24.839], ["Si", 2.213, 5.586, 24.736], ["Si", 2.036, 0.289, 24.97], ["Si", 2.117, 11.631, 24.905], ["Ni", 3.72, 1.768, 25.196], ["Ni", 3.737, 13.313, 24.569], ["Ni", 3.676, 7.339, 24.875], ["Ni", 1.181, 2.41, 25.192], ["Ni", 1.237, 13.772, 24.742], ["Ni", 1.126, 7.791, 24.582], ["Si", 0.241, 0.967, 26.616], ["Si", 0.161, 12.521, 26.378], ["Si", 0.283, 6.781, 26.443], ["Si", 2.775, 3.127, 26.65], ["Si", 2.802, 14.295, 26.436], ["Si", 2.655, 8.632, 26.433], ["Ni", 1.095, 4.597, 26.547], ["Ni", 1.102, 15.805, 26.449], ["Ni", 1.088, 10.264, 26.47], ["Ni", 3.628, 5.275, 26.547], ["Ni", 3.634, 16.464, 26.429], ["Ni", 3.635, 10.853, 26.485], ["Si", 4.598, 3.942, 28.182], ["Si", 4.569, 15.234, 28.118], ["Si", 4.566, 9.589, 28.134], ["Si", 2.036, 5.884, 28.176], ["Si", 2.094, 0.101, 28.129], ["Si", 2.036, 11.512, 28.134], ["Ni", 3.706, 1.703, 28.177], ["Ni", 3.715, 13.027, 28.151], ["Ni", 3.713, 7.396, 28.123], ["Ni", 1.18, 2.368, 28.166], ["Ni", 1.188, 13.709, 28.124], ["Ni", 1.177, 8.07, 28.155], ["Ni", 2.611, 6.529, 22.723], ["Si", 2.477, 12.893, 22.497]]}, "run_times": ["r²SCAN+rVV10 relaxation of a bulk crystal, in our DFT code (8 atoms): 26 s on 16 vCPUs (AMD EPYC).", "r²SCAN+rVV10 relaxation of a bulk crystal, in our DFT code (4 atoms): 12 s on 8 vCPUs (AMD EPYC).", "r²SCAN+rVV10 relaxation of the bulk crystals on their common plane lattice, in our DFT code (8 atoms): 78 s on 16 vCPUs (AMD EPYC).", "search for the stack's forms with the learned potentials PET-MAD-XS and PET-MAD, 4 runs (204 atoms): 1,808 to 5,248 s each on 16 vCPUs (AMD EPYC).", "r²SCAN+rVV10 relaxation of the stack, in our DFT code, 7 runs (196 to 204 atoms): 24 to 167 s each on one H100.", "r²SCAN+rVV10 single point of a strained bulk crystal, in our DFT code (8 atoms): 65 s on 16 vCPUs (AMD EPYC).", "r²SCAN+rVV10 single point, in our DFT code, 3 runs (118 to 204 atoms): 49 to 85 s each on one H100.", "r²SCAN+rVV10 relaxation of one of the parted halves, in our DFT code (118 atoms): 25 s on one H100.", "rev-vdW-DF2 relaxation of a bulk crystal, in our DFT code (8 atoms): 45 s on 16 vCPUs (Intel Xeon).", "rev-vdW-DF2 single point, in our DFT code, 2 runs (118 to 204 atoms): 28 to 49 s each on one H100.", "vdW-DF-cx relaxation of a bulk crystal, in our DFT code (8 atoms): 56 s on 16 vCPUs (Intel Xeon).", "vdW-DF-cx single point, in our DFT code, 2 runs (118 to 204 atoms): 28 to 43 s each on one H100.", "r²SCAN+rVV10 relaxation of one of the parted halves, in our DFT code (84 atoms): 410 s on 16 vCPUs (Intel Xeon).", "r²SCAN+rVV10 single point, in our DFT code (84 atoms): 1,050 s on 16 vCPUs (AMD EPYC).", "rev-vdW-DF2 single point, in our DFT code (84 atoms): 602 s on 16 vCPUs (AMD EPYC).", "vdW-DF-cx single point, in our DFT code (84 atoms): 975 s on 16 vCPUs (Intel Xeon).", "rev-vdW-DF2 single point of a strained bulk crystal, in our DFT code (8 atoms): 36 s on 16 vCPUs (AMD EPYC).", "vdW-DF-cx single point of a strained bulk crystal, in our DFT code (8 atoms): 54 s on 16 vCPUs (Intel Xeon).", "r²SCAN transmission in our DFT code, 2 runs (348 atoms): 191 to 247 s each on one H100.", "PBEsol transmission in our DFT code (348 atoms): 159 s on one H100.", "LAK transmission in our DFT code (348 atoms): 185 s on one H100."]}